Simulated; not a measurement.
{"formula": "Y2ScZr", "space_group": "Amm2", "property": "plasma frequency and Fermi velocity", "method": {"name": "r²SCAN", "program": "The DFT code and BoltzTraP2 26.3.1", "known_error": "In our tests on 28 metals, its plasma frequencies missed the measured ones by 13% in the median and were mostly too high, most of all in the magnets Fe and FeSn, at 1.7 and 2.6 times the measured."}, "notes": ["BoltzTraP2 interpolated the bands from 420 irreducible k-points. The sums over the Fermi surface are at 300 K, without spin–orbit coupling. The plasma frequency is Drude's, unscreened. All electrons are taken to have one mean free path λ, which isn't calculated. Correlations that make electrons heavier are left out.", "These are the figures of the magnetic order that is given, and can change much with that order.", "The remaining notes are on the crystal's structure and ground state.", "r²SCAN can give a metal moments that are too large, or that the real one lacks, and can choose the wrong order."], "structure": {"cell": {"a": 5.243, "b": 3.422, "c": 12.703}, "sites": [["Y", "2a", 0, 0, 0], ["Y", "2b", 0.5, 0, 0.3378], ["Sc", "2a", 0, 0, 0.7251], ["Zr", "2b", 0.5, 0, 0.608]], "relaxed_in": "r²SCAN", "starting_structure": "a calculated one from the Alexandria database"}, "values": {"plasma_frequency_eV": 2.23, "rms_fermi_velocity_1e5_m_per_s": 2.33, "resistivity_times_mean_free_path_1e-16_ohm_m2": 25.2, "lowest_plasma_frequency_eV": 1.4, "highest_plasma_frequency_eV": 3.01, "resistivity_times_mean_free_path_along_best_axis_1e-16_ohm_m2": 15.1, "resistivity_times_mean_free_path_along_worst_axis_1e-16_ohm_m2": 58.6}, "ground_state": {"method": "r²SCAN", "program": "dft", "energy_above_hull_meV_per_atom": 89, "magnetic_order": "antiferromagnetic"}, "notes_on_the_results": {"notes": ["The plasma frequency is 3.01 eV along b, 1.96 along a and 1.40 along c, with a root mean square of 2.23. On their own k-mesh, these sums have 0.99 states per eV and atom at the Fermi level.", "The resistivity times λ is 15.1 × 10⁻¹⁶ Ω m² along b, 27.8 along a and 58.6 along c, with a harmonic mean of 25.2."]}, "run_times": {"this_property": ["r²SCAN single point with band energies, 5 runs (8 atoms, 960 k-points, spin-polarised): from 39 s (bands at 72 k-points) to 76 s (bands at 320 k-points) on 16 vCPUs (AMD EPYC), summing to 5.2 min.", "BoltzTraP2, band interpolation and Boltzmann transport, 3 runs (8 atoms, 16 bands): from 4 s (72 irreducible k-points) to 7 s (420 irreducible k-points) on 4 vCPUs (Intel Xeon), summing to 15 s.", "Together these used 84 vCPU-minutes."]}}